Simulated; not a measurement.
{"formula": "Sr8Zn2In", "space_group": "C2/m", "property": "plasma frequency and Fermi velocity", "method": {"name": "r²SCAN", "program": "The DFT code and BoltzTraP2 26.3.1", "known_error": "In our tests on 28 metals, its plasma frequencies missed the measured ones by 13% in the median and were mostly too high, most of all in the magnets Fe and FeSn, at 1.7 and 2.6 times the measured."}, "notes": ["BoltzTraP2 interpolated the bands from 982 irreducible k-points. The sums over the Fermi surface are at 300 K, without spin–orbit coupling. The plasma frequency is Drude's, unscreened. All electrons are taken to have one mean free path λ, which isn't calculated. Correlations that make electrons heavier are left out.", "These are the figures of the magnetic order that is given, and can change much with that order.", "The remaining notes are on the crystal's structure and ground state.", "r²SCAN can give a metal moments that are too large, or that the real one lacks, and can choose the wrong order."], "values": {"plasma_frequency_eV": 1.85, "rms_fermi_velocity_1e5_m_per_s": 3.16, "resistivity_times_mean_free_path_1e-16_ohm_m2": 48.6, "lowest_plasma_frequency_eV": 1.75, "highest_plasma_frequency_eV": 1.98, "resistivity_times_mean_free_path_along_best_axis_1e-16_ohm_m2": 42.7, "resistivity_times_mean_free_path_along_worst_axis_1e-16_ohm_m2": 54.3, "spin_polarisation_of_current_percent": -75}, "structure": {"cell": {"a": 10.195, "b": 14.996, "c": 6.146, "beta": 104.62}, "sites": [["Sr", "4g", 0, 0.2381, 0], ["Sr", "4i", 0.3704, 0, 0.1923], ["Sr", "8j", 0.193, 0.1296, 0.5874], ["Zn", "4h", 0, 0.3166, 0.5], ["In", "2a", 0, 0, 0]], "relaxed_in": "r²SCAN", "starting_structure": "a calculated one from the Alexandria database"}, "ground_state": {"method": "r²SCAN", "program": "dft", "energy_above_hull_meV_per_atom": 77, "magnetic_order": "ferromagnetic"}, "notes_on_the_results": {"notes": ["The plasma frequency is 1.98 eV at 7° from [101], 1.79 at 21° from [10−1] and 1.75 along b, with a root mean square of 1.85.", "The resistivity times λ is 42.7 × 10⁻¹⁶ Ω m² at 27° from the normal to the ab plane, 50.2 along [10−1] and 54.3 along b, with a harmonic mean of 48.6.", "The mean plasma frequency is 0.66 eV for the majority spin and 1.72 eV for the minority spin, which add in squares. In these sums the two spins have 0.12 and 0.42 states per eV and atom, with root-mean-square velocities of 2.40 and 3.35 × 10⁵ m/s. With one relaxation time, the current's spin polarisation is 75%, in favour of the minority spin."]}, "run_times": {"this_property": ["r²SCAN single point with band energies, 7 runs (11 atoms, 200 k-points, spin-polarised): from 46 s (bands at 54 k-points) to 2.1 min (bands at 320 k-points) on 16 vCPUs, summing to 9.6 min.", "BoltzTraP2, band interpolation and Boltzmann transport, 4 runs (11 atoms, 14 bands): from 6 s (361 irreducible k-points) to 13 s (982 irreducible k-points) on 4 vCPUs (Intel Xeon), summing to 34 s.", "Together these used 2.6 vCPU-hours."]}}